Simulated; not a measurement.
{"formula": "Sc3Co2Si7", "space_group": "Cmmm", "property": "relaxed structure and formation energy", "method": {"name": "r²SCAN", "program": "dft", "known_error": "On alloys and other crystals with few anions or none in our tests, it missed measured formation enthalpies by 0.05 eV per atom and volumes by 1.5% on average. Its competing phases and elements may have used any of our builds. Put on one zero, their energies agreed within 0.13 meV per atom in nine of ten, but about one magnetic run in fifty ended in another state."}, "notes": ["A learned potential took the relaxation's first steps, and DFT finished it. No distortion of lower symmetry was looked for, except any that an order of spins or orbitals brings, so the crystal may be unstable against one.", "The hull is built from a list of measured and predicted phases of these elements, in the same method. Most of those were relaxed by a learned potential and then loosely by DFT, which in a few left the potential's cell as it was.", "In our tests the cohesive energies of 22 transition metals missed by 0.4 eV per atom on average, and a compound carries its elements' errors in proportion.", "The states at the Fermi level are averaged over about 0.1 eV.", "A label such as Sc1 counts that element's sites, in the structure's order.", "The formation energy is relative to hcp Sc (ferromagnetic in r²SCAN, unlike the real metal; the moments lower that metal by about 40 meV per Sc atom), ferromagnetic fcc Co (lower in r²SCAN than its usual form) and diamond Si.", "Our list of phases has no other structure of this formula, so none was compared.", "r²SCAN puts the magnetic metals Cr, Fe and Co too low in energy beside many of their compounds, so one that has been made can seem unstable, most of all where that element is among its competing phases. In our tests, the formation energies of CoSb, Co₂P, Zr₂Co, HfCo₂, FeGe, FeSi and Cr₃Si lay about 0.1 to 0.2 eV per atom above measured ones, but those of Pt's alloys with Cr or Fe (CrPt₃, FePt, FePt₃ and Fe₃Pt) lay about as far below."], "values": {"formation_energy_eV_per_atom": -0.58, "energy_above_hull_meV_per_atom": 55, "cohesive_energy_eV_per_atom": 5.1, "band_gap_eV": 0.0, "states_at_fermi_level_per_eV_per_atom": 0.49, "unenhanced_sommerfeld_coefficient_mJ_per_K2_per_mol_of_atoms": 1.16, "density_g_per_cm3": 4.19, "volume_Å3_per_atom": 14.83, "magnetic_order": "none", "dimensions_of_bonding": 3, "is_polar": false, "nearest_neighbours_Å": {"Co–Si": 2.18, "Sc–Si": 2.74}, "neighbours": {"Sc1": "12 Si (4 at 2.74 and 8 at 2.83 Å) and 2 Co at 3.05 Å", "Sc2": "10 Si (4 at 2.88, 2 at 2.96 and 4 at 3.00 Å), 4 Co at 3.03 Å and 2 Sc at 3.68 Å", "Co": "5 Si (4 at 2.18 and 1 at 2.19 Å) and 5 Sc (4 at 3.03 and 1 at 3.05 Å)", "Si1": "4 Sc at 2.74 Å and 8 Si at 2.83 Å [cuboctahedron]", "Si2": "1 Co at 2.19 Å, 2 Si at 2.36 Å and 6 Sc (4 at 2.88 and 2 at 2.96 Å)", "Si3 and Si4": "2 Co at 2.18 Å (126° apart), 6 Si at 2.74 to 2.83 Å and 4 Sc at 2.83 to 3.00 Å"}, "shortest_distances_of_other_pairs_Å": {"Co–Co": 3.88}, "lowest_mixture_of_other_formulas": [{"formula": "CoSi2", "space_group": "Fm-3m", "share_of_atoms": 0.5, "formation_energy_eV_per_atom": -0.401, "structure_is_from": "the Materials Project"}, {"formula": "ScSi", "space_group": "Cmcm", "share_of_atoms": 0.5, "formation_energy_eV_per_atom": -0.87, "structure_is_from": "the Materials Project"}], "energy_above_that_mixture_meV_per_atom": 55}, "structure": {"cell": {"a": 3.878, "b": 23.675, "c": 3.876}, "sites": [["Sc", "2a", 0, 0, 0], ["Sc", "4j", 0, 0.3162, 0.5], ["Co", "4i", 0, 0.1289, 0], ["Si", "2c", 0.5, 0, 0.5], ["Si", "4i", 0, 0.2214, 0], ["Si", "4i", 0, 0.4128, 0], ["Si", "4j", 0, 0.087, 0.5]], "relaxed_in": "r²SCAN", "before_relaxation": {"source": "a guess, made by putting other elements into a known structure and scaling its cell", "space_group": "Cmmm", "cell": {"a": 3.978, "b": 23.981, "c": 3.966}, "sites": [["Sc", "2a", 0, 0, 0], ["Sc", "4j", 0, 0.3162, 0.5], ["Co", "4i", 0, 0.1295, 0], ["Si", "2c", 0.5, 0, 0.5], ["Si", "4i", 0, 0.2203, 0], ["Si", "4i", 0, 0.4111, 0], ["Si", "4j", 0, 0.0884, 0.5]]}}, "notes_on_the_results": {"notes": ["No lower state came from starting with parallel or opposed spins."]}, "run_times": {"relaxation_and_ground_state": ["The learned potential PET-OMat, first guess at the structure, which DFT may not use (12 atoms): 13 s on 4 vCPUs (AMD EPYC).", "r²SCAN single point, 5 runs (12 atoms): from 11 s (243 k-points, light settings) to 14 s (60 k-points, spin-polarised) on 4 vCPUs (AMD EPYC), summing to 58 s.", "r²SCAN single point, 9 runs: from 7 s (12 atoms, 243 k-points, spin-polarised, light settings) to 26 s (24 atoms, 135 k-points, spin-polarised, light settings) on 16 vCPUs (AMD EPYC), summing to 2.0 min.", "r²SCAN relaxation, 2 runs (12 atoms, 5 steps): 11 s (200 k-points) and 21 s (640 k-points) on 16 vCPUs (AMD EPYC).", "r²SCAN single point with band energies (12 atoms, 240 k-points, bands at 212 k-points): 12 s on 16 vCPUs (AMD EPYC).", "Together these used 49 vCPU-minutes."]}}